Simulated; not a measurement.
{"material": "amorphous SiO₂/largely crystalline HfO₂ with an oxide layer of Ti, at 3.6×10¹⁴ cations/cm²", "family": "thinner and thicker dipole layers between amorphous silica and largely crystalline hafnia", "design": {"dopant": "Ti", "codopant": null, "share": 50, "cations": 4}, "added_cations_1e14_per_cm2": {"Ti": 3.63}, "method": "Learned potentials made this structure. NEP89 quenched the two films, and PET-MAD relaxed them, and then, with every mass set to 25 u, melted the middle of the stack at 5000 K, held it at 3200 K for 4.5 ps, cooled it to 1400 K in 9 ps and then to 100 K, and relaxed it. r²SCAN at 500 eV (PAW, Γ point, dipole correction) then relaxed it for up to 12 steps, towards 0.12 eV/Å. Atoms tagged 0 stayed where the potentials put them, and those tagged 2 moved as one body. The undoped stacks' and crystalline oxides' values were calculated beforehand in the DFT code, with the same PAW files. A threshold shift is the vacuum step of a blank, which is the same stack with a layer of HfO₂, less this stack's. The blank's layer has as many cations as this one. What HSE06 adds to the blank is taken from a blank with eight. No cell was tested for whether bonds still join the silica to the hafnia.", "check_against_measurements": "At this dose the method failed its check. With La, Al and Y, mean shifts from the blank were 0.165 V off, where predicting no shift gives 0.166, though the three came out in the measured order. From the stack with no layer, which wasn't the check's zero, they were 0.05 V off. The measured values were interpolated or scaled from other doses, and the other elements and quantities are unchecked at this one. Measured with Ti alone, in other stacks: about +0.25 V for 1 nm of its oxide (Maeng et al., Applied Physics Letters 96, 082905, 2010).", "limits": "There is no silicon channel, gate metal or fixed charge, and the layer was put at the interface by hand. The potentials have no explicit long-range electrostatics. PET-MAD's energies favour large dipoles more than r²SCAN's do, so it probably exaggerates differences between layers. The slab's free faces can set its gap. The melt's height is fixed by an assumed volume for each oxide, which the added thickness mostly repeats.", "note": "This is one small glass. Its step scatters from glass to glass by 0.6 to 1.2 V, depending on the layer, so only the mean of many is a prediction. A state's shares are as the DFT code divides it among the atoms, and another division would give other shares.", "zero_of_the_shifts": "The blank only adds HfO₂ to HfO₂, which should shift nothing, yet its vacuum step lies 0.21 ± 0.05 V from that of the stack with no layer, for an unknown cause. So the zero of these shifts is unsure by about that much, and those from the blank were mostly more negative than the measured ones. This layer's mean shift is negative from the blank and positive from the stack with no layer, so the calculation doesn't show which way it moves a threshold.", "threshold_shift_of_all_cells_V": {"mean": -0.083, "standard_error": 0.065, "cells": 126, "mean_from_the_stack_with_no_layer": 0.122}, "r2SCAN": {"vacuum_step_hafnia_less_silica_eV": -1.708, "slab_gap_eV": 3.192, "highest_filled_state_shares": {"Si": 0.02, "O": 0.96, "Hf": 0.01, "Ti": 0.01}, "lowest_empty_state_shares": {"Si": 0.01, "O": 0.21, "Hf": 0.03, "Ti": 0.75}, "threshold_shift_V": 0.177, "largest_force_left_eV_per_angstrom": 0.089, "dopants": {"Ti": {"effective_coordination_number": 3.78, "oxygen_bond_angstrom": 1.831, "share_of_its_oxygens_on_Si": 0.6, "share_of_its_oxygens_on_Hf": 0.4}}, "Si_O_Si_bridges": 40, "oxygens_on_one_Si": 16, "O_O_bonds": 0}, "structure_from_the_learned_potentials": {"cell_angstrom": [10.5, 10.5, 27.0], "elements": "Si O O Si O O O O O O O O O O Si O O O O Si O Si O Si O O O Si O O Si O Si Si O O O O O Si O O Si Si Si Si Si O O O O O O Si Si O O O Si Si Si Si O O O O O O Si Si O O O O Hf O O Hf Hf O O Hf O O O O O Hf Hf O O Hf Hf O O Hf O O O O O Hf O O O Hf Hf Hf O O Hf O O O Hf O O O O O O O O Hf O Hf Hf Hf Hf O O O O O O O O Hf Hf Hf Hf O O O Ti O O O O O O Ti O Ti O Ti", "tags": "100111110011010010000000101011011001100100010100000110010011110011111001221221222221111112221121211121212221121212221122112211212111221212221111111111111111", "positions_angstrom": [[5.41, 5.47, 9.672], [6.033, 1.217, 6.059], [3.886, 8.082, 8.374], [3.265, 4.712, 11.677], [1.522, 0.451, 11.328], [10.098, 7.144, 11.087], [10.474, 0.836, 9.039], [4.214, 4.58, 10.344], [4.447, 2.524, 7.785], [1.002, 2.716, 5.022], [9.706, 1.99, 13.006], [6.947, 2.515, 11.017], [8.086, 0.843, 7.744], [1.538, 7.639, 9.518], [3.244, 1.565, 8.315], [6.092, 9.52, 7.591], [0.608, 5.403, 15.454], [9.304, 9.105, 7.793], [6.905, 5.936, 5.787], [1.547, 9.244, 5.626], [5.449, 5.414, 8.038], [9.769, 4.477, 8.254], [0.288, 3.91, 7.154], [2.596, 6.413, 5.748], [5.367, 9.424, 10.073], [10.462, 9.365, 5.346], [8.673, 9.852, 10.119], [6.982, 0.121, 6.761], [2.858, 3.172, 12.108], [5.226, 6.901, 10.386], [2.14, 1.703, 5.636], [8.81, 4.153, 11.612], [5.625, 8.252, 11.185], [4.805, 9.402, 8.562], [7.857, 9.764, 5.692], [8.779, 3.448, 9.08], [1.989, 5.669, 11.271], [8.753, 5.523, 7.564], [1.642, 5.239, 5.15], [10.057, 3.296, 12.179], [5.622, 3.816, 5.886], [9.032, 7.354, 5.73], [8.516, 5.862, 6.0], [6.245, 1.695, 12.259], [4.952, 2.414, 6.234], [0.924, 1.432, 10.198], [9.152, 8.893, 6.158], [4.192, 6.049, 5.729], [2.104, 0.169, 5.084], [2.278, 7.878, 5.044], [9.487, 4.816, 5.139], [0.37, 2.799, 10.849], [2.505, 1.901, 9.706], [5.515, 5.344, 6.402], [2.284, 7.912, 8.126], [6.026, 8.271, 16.449], [2.138, 6.531, 7.304], [2.01, 1.713, 7.273], [9.121, 10.453, 8.702], [0.823, 6.398, 10.33], [9.876, 5.151, 14.333], [7.835, 3.722, 10.408], [3.814, 0.082, 8.152], [1.738, 9.137, 7.229], [0.206, 5.281, 9.326], [4.856, 1.204, 11.499], [6.866, 4.95, 10.092], [3.198, 0.504, 13.448], [4.778, 5.809, 14.36], [0.465, 4.179, 5.564], [3.65, 2.209, 5.287], [4.592, 8.545, 12.429], [7.326, 10.101, 21.912], [2.078, 3.09, 21.929], [9.602, 8.398, 17.964], [2.078, 10.095, 21.917], [4.521, 6.587, 21.978], [4.674, 8.292, 17.854], [5.95, 3.09, 20.438], [9.765, 3.094, 21.975], [7.325, 3.098, 21.905], [0.705, 10.096, 20.445], [9.767, 6.598, 21.969], [0.238, 8.228, 16.306], [0.009, 0.511, 15.339], [7.853, 9.306, 14.913], [5.49, 3.129, 18.425], [1.626, 3.895, 16.573], [9.039, 5.029, 18.14], [2.078, 6.598, 21.928], [4.521, 3.085, 21.973], [0.707, 3.097, 20.454], [4.55, 4.726, 17.632], [0.231, 4.427, 13.152], [10.09, 4.845, 20.16], [1.29, 10.095, 16.378], [2.114, 8.343, 19.966], [5.448, 1.709, 16.397], [8.143, 9.676, 17.576], [2.968, 0.759, 16.653], [7.362, 8.345, 19.96], [7.645, 7.354, 15.234], [10.088, 8.346, 20.154], [8.681, 4.089, 14.769], [2.117, 4.848, 19.972], [8.62, 8.346, 21.542], [3.37, 1.338, 21.551], [6.751, 10.293, 16.343], [5.31, 6.457, 18.344], [7.364, 4.853, 19.956], [4.221, 1.536, 18.049], [4.521, 10.088, 21.976], [0.487, 9.913, 18.268], [9.767, 10.096, 21.968], [8.617, 1.345, 21.54], [7.361, 1.346, 19.954], [4.125, 5.22, 12.985], [8.373, 6.675, 17.033], [10.089, 1.349, 20.156], [4.834, 1.339, 20.154], [5.336, 10.189, 18.238], [9.616, 9.403, 12.758], [4.839, 4.842, 20.163], [3.37, 8.337, 21.551], [10.493, 3.707, 17.762], [1.919, 7.136, 15.834], [8.617, 4.845, 21.543], [9.005, 0.397, 13.923], [5.951, 10.091, 20.443], [2.735, 5.559, 16.939], [2.14, 8.937, 14.754], [5.023, 4.72, 15.645], [2.114, 1.35, 19.966], [4.837, 8.339, 20.16], [7.628, 3.903, 17.114], [7.327, 6.597, 21.922], [7.257, 0.61, 12.821], [0.708, 6.596, 20.451], [5.956, 6.592, 20.448], [3.373, 4.839, 21.556], [4.097, 1.701, 14.842], [6.253, 6.42, 14.188], [3.742, 7.039, 14.756], [10.44, 6.533, 18.454], [8.926, 8.553, 11.403], [2.856, 8.307, 17.18], [3.076, 3.236, 17.858], [5.659, 2.473, 13.666], [7.155, 8.129, 11.69], [9.163, 6.574, 14.163], [2.594, 2.964, 15.135], [3.095, 1.407, 11.809], [7.849, 1.442, 15.508], [7.301, 3.168, 15.545], [4.944, 10.102, 14.988], [3.834, 9.143, 13.973]]}, "structure_after_r2SCAN": {"cell_angstrom": [10.5, 10.5, 27.0], "elements": "Si O O Si O O O O O O O O O O Si O O O O Si O Si O Si O O O Si O O Si O Si Si O O O O O Si O O Si Si Si Si Si O O O O O O Si Si O O O Si Si Si Si O O O O O O Si Si O O O O Hf O O Hf Hf O O Hf O O O O O Hf Hf O O Hf Hf O O Hf O O O O O Hf O O O Hf Hf Hf O O Hf O O O Hf O O O O O O O O Hf O Hf Hf Hf Hf O O O O O O O O Hf Hf Hf Hf O O O Ti O O O O O O Ti O Ti O Ti", "tags": "100111110011010010000000101011011001100100010100000110010011110011111001221221222221111112221121211121212221121212221122112211212111221212221111111111111111", "positions_angstrom": [[5.391, 5.464, 9.659], [6.033, 1.217, 6.059], [3.886, 8.082, 8.374], [3.236, 4.7, 11.623], [1.476, 0.442, 11.266], [10.093, 7.126, 11.084], [10.459, 0.845, 8.987], [4.184, 4.57, 10.296], [4.447, 2.524, 7.785], [1.002, 2.716, 5.022], [9.677, 1.979, 12.911], [6.902, 2.496, 10.923], [8.086, 0.843, 7.744], [1.53, 7.645, 9.516], [3.244, 1.565, 8.315], [6.092, 9.52, 7.591], [0.486, 5.418, 15.372], [9.304, 9.105, 7.793], [6.905, 5.936, 5.787], [1.547, 9.244, 5.626], [5.449, 5.414, 8.038], [9.769, 4.477, 8.254], [0.288, 3.91, 7.154], [2.596, 6.413, 5.748], [5.383, 9.412, 10.064], [10.462, 9.365, 5.346], [8.672, 9.86, 10.116], [6.982, 0.121, 6.761], [2.835, 3.163, 12.066], [5.21, 6.886, 10.383], [2.14, 1.703, 5.636], [8.762, 4.138, 11.566], [5.625, 8.236, 11.167], [4.805, 9.402, 8.562], [7.857, 9.764, 5.692], [8.764, 3.441, 9.047], [1.969, 5.664, 11.25], [8.753, 5.523, 7.564], [1.642, 5.239, 5.15], [10.026, 3.297, 12.108], [5.622, 3.816, 5.886], [9.032, 7.354, 5.73], [8.516, 5.862, 6.0], [6.196, 1.688, 12.164], [4.952, 2.414, 6.234], [0.894, 1.442, 10.145], [9.152, 8.893, 6.158], [4.192, 6.049, 5.729], [2.104, 0.169, 5.084], [2.278, 7.878, 5.044], [9.487, 4.816, 5.139], [0.36, 2.819, 10.787], [2.485, 1.913, 9.688], [5.515, 5.344, 6.402], [2.284, 7.912, 8.126], [5.965, 8.278, 16.315], [2.138, 6.531, 7.304], [2.01, 1.713, 7.273], [9.112, 10.452, 8.692], [0.815, 6.4, 10.314], [9.787, 5.175, 14.218], [7.801, 3.711, 10.355], [3.814, 0.082, 8.152], [1.738, 9.137, 7.229], [0.2, 5.281, 9.32], [4.812, 1.183, 11.404], [6.843, 4.952, 10.084], [3.136, 0.513, 13.366], [4.721, 5.815, 14.281], [0.465, 4.179, 5.564], [3.65, 2.209, 5.287], [4.571, 8.539, 12.385], [7.198, 10.121, 21.767], [1.95, 3.11, 21.785], [9.524, 8.414, 17.822], [1.951, 10.114, 21.772], [4.394, 6.607, 21.834], [4.598, 8.314, 17.696], [5.823, 3.11, 20.293], [9.638, 3.114, 21.831], [7.198, 3.117, 21.761], [0.578, 10.115, 20.301], [9.64, 6.617, 21.824], [0.166, 8.25, 16.174], [-0.056, 0.55, 15.245], [7.786, 9.34, 14.804], [5.388, 3.153, 18.283], [1.528, 3.892, 16.445], [8.959, 5.033, 17.998], [1.95, 6.617, 21.783], [4.394, 3.105, 21.828], [0.58, 3.116, 20.31], [4.424, 4.748, 17.532], [0.186, 4.432, 13.08], [9.963, 4.865, 20.015], [1.22, 10.108, 16.256], [1.986, 8.362, 19.821], [5.38, 1.743, 16.269], [8.054, 9.687, 17.468], [2.902, 0.774, 16.51], [7.235, 8.364, 19.816], [7.574, 7.385, 15.104], [9.961, 8.366, 20.009], [8.584, 4.119, 14.64], [1.99, 4.867, 19.828], [8.493, 8.365, 21.398], [3.242, 1.357, 21.406], [6.685, 10.322, 16.229], [5.2, 6.483, 18.207], [7.236, 4.872, 19.812], [4.139, 1.556, 17.91], [4.393, 10.107, 21.831], [0.39, 9.94, 18.131], [9.639, 10.115, 21.824], [8.489, 1.365, 21.395], [7.233, 1.366, 19.809], [4.092, 5.21, 12.915], [8.297, 6.686, 16.885], [9.962, 1.368, 20.011], [4.707, 1.358, 20.01], [5.251, 10.208, 18.098], [9.615, 9.38, 12.735], [4.712, 4.861, 20.018], [3.242, 8.357, 21.407], [10.408, 3.698, 17.666], [1.836, 7.143, 15.71], [8.49, 4.865, 21.398], [8.952, 0.399, 13.829], [5.824, 10.111, 20.298], [2.63, 5.558, 16.814], [2.068, 8.943, 14.637], [4.952, 4.723, 15.552], [1.986, 1.37, 19.821], [4.71, 8.359, 20.016], [7.546, 3.906, 16.994], [7.2, 6.616, 21.777], [7.211, 0.604, 12.724], [0.581, 6.616, 20.306], [5.829, 6.611, 20.304], [3.245, 4.858, 21.411], [4.022, 1.732, 14.734], [6.192, 6.42, 14.089], [3.675, 7.03, 14.681], [10.35, 6.546, 18.314], [8.92, 8.533, 11.379], [2.77, 8.312, 17.062], [2.967, 3.236, 17.738], [5.617, 2.474, 13.558], [7.146, 8.11, 11.688], [9.091, 6.601, 14.017], [2.518, 2.986, 15.021], [3.055, 1.402, 11.725], [7.793, 1.466, 15.412], [7.217, 3.175, 15.426], [4.865, 10.118, 14.912], [3.764, 9.168, 13.885]]}, "run_times": ["melt and quench of 2 cells with the learned potential PET-MAD, 64 runs (156 atoms): 2,020 to 5,730 s each on 4 vCPUs (AMD EPYC, Intel Xeon).", "r²SCAN relaxation, 128 runs (156 atoms): 102 to 724 s each on 16 vCPUs (AMD EPYC, Intel Xeon).", "HSE06 single point, 4 runs (156 atoms): 364 to 575 s each on 16 vCPUs (AMD EPYC)."]}